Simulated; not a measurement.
{"formula": "Mg5ZnN4", "space_group": "Pmmn", "property": "relaxed structure and formation energy", "method": {"name": "r²SCAN", "program": "dft", "known_error": "On compounds other than oxides and halides in our tests, it missed measured formation enthalpies by 0.06 eV per atom and volumes by 1.6% on average. Its competing phases and elements may have used any of our builds. Put on one zero, their energies agreed within 0.13 meV per atom in nine of ten, but about one magnetic run in fifty ended in another state."}, "notes": ["A learned potential took the relaxation's first steps, and DFT finished it. No distortion of lower symmetry was looked for, except any that an order of spins or orbitals brings, so the crystal may be unstable against one.", "The hull is built from a list of measured and predicted phases of these elements, in the same method. Most of those were relaxed by a learned potential and then loosely by DFT, which in a few left the potential's cell as it was.", "A label such as Mg1 counts that element's sites, in the structure's order.", "The formation energy is relative to hcp Mg, hcp Zn and N₂ molecules.", "Our list of phases has no other structure of this formula, so none was compared.", "The relaxed crystal is itself among the listed phases, one from the Materials Project.", "The gap in r²SCAN is typically 20 to 30% too narrow, by our tests."], "values": {"formation_energy_eV_per_atom": -0.699, "energy_above_hull_meV_per_atom": 98, "cohesive_energy_eV_per_atom": 3.62, "band_gap_eV": 1.42, "gap_is_direct": false, "least_direct_gap_eV": 1.51, "density_g_per_cm3": 3.32, "volume_Å3_per_atom": 12.14, "magnetic_order": "none", "dimensions_of_bonding": 3, "is_polar": false, "nearest_neighbours_Å": {"Zn–N": 2.04, "Mg–N": 2.05}, "neighbours": {"Mg1": "4 N (2 at 2.05 and 2 at 2.09 Å) [MgN₄ tetrahedron, angles 108 to 115°]", "Mg2": "4 N at 2.08 to 2.35 Å [MgN₄, with angles of 96 to 124°]", "Zn": "4 N (2 at 2.04 and 2 at 2.12 Å) [ZnN₄ tetrahedron]", "N1": "5 Mg (1 at 2.09, 2 at 2.14 and 2 at 2.15 Å) and 1 Zn at 2.12 Å", "N2": "1 Zn at 2.04 Å and 5 Mg (1 at 2.05, 2 at 2.08 and 2 at 2.35 Å)"}, "shortest_distances_of_other_pairs_Å": {"Mg–Mg": 2.65, "Mg–Zn": 2.69}, "lowest_mixture_of_other_formulas": [{"formula": "Mg3N2", "space_group": "Ia-3", "share_of_atoms": 0.5, "formation_energy_eV_per_atom": -0.922, "structure_is_from": "the Materials Project"}, {"formula": "Mg2ZnN2", "space_group": "I4/mmm", "share_of_atoms": 0.5, "formation_energy_eV_per_atom": -0.673, "structure_is_from": "our own calculations"}], "energy_above_that_mixture_meV_per_atom": 98}, "structure": {"origin_choice": 2, "cell": {"a": 6.704, "b": 7.053, "c": 5.134}, "sites": [["Mg", "2a", 0.25, 0.25, 0.2218], ["Mg", "8g", 0.0025, 0.0497, 0.7488], ["Zn", "2b", 0.25, 0.75, 0.7751], ["N", "4e", 0.25, 0.0013, 0.0022], ["N", "4f", 0.0007, 0.25, 0.4514]], "relaxed_in": "r²SCAN", "before_relaxation": {"source": "a calculated one from the Alexandria database", "space_group": "Pmmn", "origin_choice": 2, "cell": {"a": 6.761, "b": 7.147, "c": 5.183}, "sites": [["Mg", "2a", 0.25, 0.25, 0.222], ["Mg", "8g", 0.0026, 0.0508, 0.7493], ["Zn", "2b", 0.25, 0.75, 0.7732], ["N", "4e", 0.25, 0.0018, 0.0025], ["N", "4f", 0.0012, 0.25, 0.4525]]}}, "notes_on_the_results": {"notes": ["Through its 4 N, Mg1 shares edges with 4 Mg, and corners with 8 Mg (Mg–N–Mg 101 to 115°) and 4 Zn. Through its 4 N, Mg2 shares edges with 3 Mg and 1 Zn, and corners with 10 Mg (Mg–N–Mg 86 to 179°) and 2 Zn. Through its 4 N, Zn shares edges with 4 Mg, and corners with 12 Mg.", "No moments survive from a start with parallel spins.", "The band gap is indirect, from the zone-boundary point k = (0, 0, 0.5) to Γ. The least direct gap lies at Γ. Here k is in the reciprocal axes of the conventional cell."]}, "run_times": {"relaxation_and_ground_state": ["The learned potential PET-MAD, first guess at the structure, which DFT may not use (20 atoms): 20 s on 4 vCPUs (AMD EPYC).", "r²SCAN single point, 2 runs (20 atoms): 16 s (160 k-points) and 35 s (48 k-points, spin-polarised) on 4 vCPUs.", "r²SCAN relaxation (20 atoms, 48 k-points, 5 steps): 4 s on 16 vCPUs (AMD EPYC).", "r²SCAN single point with band energies (20 atoms, 48 k-points, bands at 79 k-points): 6 s on 16 vCPUs (AMD EPYC).", "r²SCAN single point with band energies (20 atoms, 48 k-points, bands at 16 k-points): 10 s on 4 vCPUs (AMD EPYC).", "Together these used 8.1 vCPU-minutes."]}}